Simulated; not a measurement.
{"series": "B on Ge's site in different crystals, at a charge of −1, as a scatterer of heat", "what_changes": "the host, in order of its own conductivity", "about": "These values are gathered from the members' own records, and the series may have further members that aren't given here. A pair of members is compared in the methods that have both. The methods disagree on it if two put it in opposite orders, each by more than any stated margin, and it's otherwise too close to tell if one is within that margin. Signs are counted likewise. A percentage is null where the mean size is within the margin. Agreement between methods doesn't show that they're right.", "quantities": [{"quantity": "the thermal resistivity that 1e20 defects per cm³ add at 300 K, in m K/kW", "methods_and_checks": ["Each value is from VASP's force constants in that method, our T-matrix for one defect, and phono3py's Boltzmann equation, with our own sum over the three lowest branches. HSE06 and PBEsol take part of their force constants from r²SCAN, so the three aren't independent. Scattering by free carriers is left out, and for dopants that give them the measured added resistivity is typically four times r²SCAN's. For other impurities r²SCAN's is typically off by a factor of 1.6, either way. Both missed our pass mark of 1.5. Defects nearly always lower the conductivity, so the tally of signs says little here."], "members": [{"member": "Ge", "r²SCAN": 4.81, "HSE06": 4.44, "PBEsol": 5.13}, {"member": "ordered SiGe", "r²SCAN": 5.05, "HSE06": 4.93, "PBEsol": 5.71}], "agreement": {"all methods": {"on_each_member's_sign": {"agree": 2, "disagree": 0}, "on_each_pair's_order": {"agree": 1, "disagree": 0}}, "HSE06 against r²SCAN": {"on_each_member's_sign": {"agree": 2, "disagree": 0}, "on_each_pair's_order": {"agree": 1, "disagree": 0}, "mean_difference": -0.245, "mean_absolute_difference_as_percent_of_the_mean_size": 5.0, "mean_absolute_difference_in_changes_between_members_as_percent_of_their_mean_size": 104.2}, "PBEsol against r²SCAN": {"on_each_member's_sign": {"agree": 2, "disagree": 0}, "on_each_pair's_order": {"agree": 1, "disagree": 0}, "mean_difference": 0.49, "mean_absolute_difference_as_percent_of_the_mean_size": 9.9, "mean_absolute_difference_in_changes_between_members_as_percent_of_their_mean_size": 141.7}}}, {"quantity": "the fall in the conductivity, as a mean over directions, at 300 K with 1e20 defects per cm³, in per cent", "methods_and_checks": ["Each value is from VASP's force constants in that method, our T-matrix for one defect, and phono3py's Boltzmann equation, with our own sum over the three lowest branches. HSE06 and PBEsol take part of their force constants from r²SCAN, so the three aren't independent. Scattering by free carriers is left out, and for dopants that give them the measured added resistivity is typically four times r²SCAN's. For other impurities r²SCAN's is typically off by a factor of 1.6, either way. Both missed our pass mark of 1.5. Defects nearly always lower the conductivity, so the tally of signs says little here."], "members": [{"member": "Ge", "r²SCAN": 21.8, "HSE06": 22.0, "PBEsol": 19.9}, {"member": "ordered SiGe", "r²SCAN": 39.2, "HSE06": 39.7, "PBEsol": 38.0}], "agreement": {"margin": 1.0, "all methods": {"on_each_member's_sign": {"agree": 2, "disagree": 0}, "on_each_pair's_order": {"agree": 1, "disagree": 0}}, "HSE06 against r²SCAN": {"on_each_member's_sign": {"agree": 2, "disagree": 0}, "on_each_pair's_order": {"agree": 1, "disagree": 0}, "mean_difference": 0.35, "mean_absolute_difference_as_percent_of_the_mean_size": 1.1, "mean_absolute_difference_in_changes_between_members_as_percent_of_their_mean_size": 1.7}, "PBEsol against r²SCAN": {"on_each_member's_sign": {"agree": 2, "disagree": 0}, "on_each_pair's_order": {"agree": 1, "disagree": 0}, "mean_difference": -1.55, "mean_absolute_difference_as_percent_of_the_mean_size": 5.1, "mean_absolute_difference_in_changes_between_members_as_percent_of_their_mean_size": 4.0}}}, {"quantity": "the guest's mean stiffness against being moved alone, as a change in per cent from that of the atom that it replaces", "methods_and_checks": ["Each value is from VASP's force constants in that method, our T-matrix for one defect, and phono3py's Boltzmann equation, with our own sum over the three lowest branches. HSE06 and PBEsol take part of their force constants from r²SCAN, so the three aren't independent. Scattering by free carriers is left out, and for dopants that give them the measured added resistivity is typically four times r²SCAN's. For other impurities r²SCAN's is typically off by a factor of 1.6, either way. Both missed our pass mark of 1.5."], "members": [{"member": "Ge", "r²SCAN": -5.0, "HSE06": -4.0, "PBEsol": 0.0}, {"member": "ordered SiGe", "r²SCAN": -2.0, "HSE06": -1.0, "PBEsol": 4.0}], "agreement": {"margin": 2.0, "all methods": {"on_each_member's_sign": {"agree": 0, "disagree": 0, "too_close_to_tell": 2}, "on_each_pair's_order": {"agree": 1, "disagree": 0}}, "HSE06 against r²SCAN": {"on_each_member's_sign": {"agree": 1, "disagree": 0, "too_close_to_tell": 1}, "on_each_pair's_order": {"agree": 1, "disagree": 0}, "mean_difference": 1.0, "mean_absolute_difference_as_percent_of_the_mean_size": 28.6, "mean_absolute_difference_in_changes_between_members_as_percent_of_their_mean_size": 0.0}, "PBEsol against r²SCAN": {"on_each_member's_sign": {"agree": 0, "disagree": 0, "too_close_to_tell": 2}, "on_each_pair's_order": {"agree": 1, "disagree": 0}, "mean_difference": 5.5, "mean_absolute_difference_as_percent_of_the_mean_size": 157.1, "mean_absolute_difference_in_changes_between_members_as_percent_of_their_mean_size": 33.3}}}]}